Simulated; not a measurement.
{"formula": "Sc3Ga5O12", "space_group": "Ia-3d", "property": "point defect", "of": {"defect": "Sc on Ga's site", "site": ["Ga", "16a", 0, 0, 0]}, "method": {"name": "HSE06 supercell at one k-point, with the atoms held where r²SCAN left them after a search in PBEsol, and corrected for its size", "program": "VASP 6.6.1, with our DFT code for the band gap and the permittivities, and pydefect 0.10.1 for the correction"}, "notes": ["Where Sc has a partly filled d or f shell, its levels are less sure, since its structures and spins come from semilocal functionals, and a hybrid too can misplace such a shell.", "An electron that might trap itself beside it wasn't sought. This Sc has no valence electron left to give once the defect's charge is 0, so at +2 the further holes are on the host's atoms. Only the nearest neighbours are listed, so longer bonds may be left out.", "The remaining notes are on the crystal's structure and ground state.", "The gap in r²SCAN is typically 20 to 30% too narrow, by our tests."], "caution": "Some of these results are doubtful; see the notes after them.", "structure": {"cell": {"a": 11.95}, "sites": [["Sc", "24c", 0.125, 0, 0.25], ["Ga", "16a", 0, 0, 0], ["Ga", "24d", 0.375, 0, 0.25], ["O", "96h", 0.0242, 0.0596, 0.6519]], "relaxed_in": "r²SCAN", "starting_structure": "a calculated one from the Alexandria database"}, "values": {"host_band_gap_eV": 5.45, "stable_charges": null, "transition_levels": [{"charges": "+2/0", "above_valence_band_eV": null, "below_conduction_band_eV": null}]}, "ground_state": {"method": "r²SCAN", "program": "our DFT code", "energy_above_hull_meV_per_atom": 51, "magnetic_order": "none"}, "notes_on_the_results": {"notes": ["Charges from +4 to −2 were calculated, in a supercell of 80 atoms whose images lie 10.3 Å apart. There, at one mean-value k-point, away from Γ, VASP relaxed 22 defect structures with PBEsol, and then, with r²SCAN, the best at each charge that the defect held. A relaxation stops, often at its first step in the second functional, once it is predicted to gain under 4 meV more in the first or 8 meV in the second, and that gain is counted. One that runs out of steps may have up to 50 meV left. The size correction (after Kumagai and Oba) uses a static permittivity of 21. Of two sites it is on the one that is lowest at a charge of 0, by 0.80 eV in PBEsol. Its other charges were started only there, and on another site its levels may differ.", "VASP then ran HSE06 on three of the defect's structures and on the perfect cell, with the atoms held. Those are the states that were stable in r²SCAN or might become so, with any other spin that lay lowest in PBEsol but that neither of the two could hold, and the hybrid hasn't tested any other charge. The valence-band top is the perfect cell's highest level, moved by r²SCAN's step from its k-point to the true top, and the gap of 5.4 eV is HSE06's by our DFT code.", "The study in r²SCAN has these doubts. A hole traps itself beside it by 0.69 eV, and in the perfect crystal by 0.66 eV, so the defect hardly binds it, and the energy and levels at a charge of +1 aren't counted. Whether a charge more positive than 0 is stable isn't known, since that turns on an energy that this method can't give. The hybrid ran only on its structures, so a level beside a charge of +1 isn't settled here either.", "As the Fermi level rises through the gap, the defect's charge seems to go from +2 to 0. (+2/0) isn't settled, and came out 0.58 eV above the valence-band top and 4.87 eV below the conduction-band bottom. It takes more than one electron at once (negative U), and there the charge +1 lies 0.18 eV higher. No negative state was found to be stable in the gap.", "Counting from the valence-band top, the study from r²SCAN's energies, in the same gap, has (+2/+1) unsettled at 0.15 eV; (+1/0) at 0.69 eV. That study's energy at a charge of +1 isn't plain r²SCAN's, whose self-interaction tends to spread a carrier. The trapped hole's energy is taken from its orbital, as calculated in the same structure without that carrier. Not all of that study's levels are settled.", "At a charge of 0, it has 6 O at 2.07 Å, where Ga had 6 O at 1.97 Å. At a charge of +2, it has 7 O at 2.02 to 2.39 Å, where Ga had 6 O at 1.97 Å, and lies 0.3 Å off the site, and 2 O atoms have moved 1.5 to 1.6 Å off their sites, and two O have formed a bond of 1.46 Å.", "At a charge of +2, HSE06 leaves a force of 1.3 eV/Å, net of any in the perfect cell, on an atom, so that state might gain up to some tenths of an eV by relaxing. With self-interaction taken out, the study in r²SCAN traps a hole 0.69 eV from the valence-band top, at a charge of +1. Methods can differ by half an eV or more on such a carrier, even on one structure.", "HSE06 often makes so wide a gap too narrow, by a few tenths of an eV or, in the widest, by over 2 eV, so levels may lie further from one edge or both than is given, and one just inside the true gap may be missed."], "on_the_method": {"known_error": "This sort of defect wasn't checked systematically, but donors' levels deeper than 0.1 eV were 0.3 eV from measured ones on average, and anion vacancies' 0.5 eV."}}, "run_times": {"this_property": ["Our DFT code, r²SCAN single point (80 atoms, 3×3×3 k-mesh): 19 s on 4 vCPUs (Intel Xeon 6975P-C).", "Our DFT code, HSE06 single point (80 atoms, 2×2×2 k-mesh): 4.2 min on 16 vCPUs (Intel Xeon).", "Our DFT code, r²SCAN single point with band energies (80 atoms, 3×3×3 k-mesh, bands at 4 k-points): 25 s on 4 vCPUs (Intel Xeon 6975P-C).", "Our DFT code, r²SCAN DFPT Γ-point phonons, permittivity and Born charges with their ground state (80 atoms, 3×3×3 k-mesh, further k-points of its own for the field's response): 11 s on one H100 GPU.", "pydefect, finite-size charge corrections, 24 runs: 1 to 3 s each on 4 vCPUs, summing to 55 s.", "Its runs, timed or not, include those on the perfect crystal, and the semilocal search for the defect's structures."]}}